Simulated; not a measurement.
{"formula": "LuBO3", "space_group": "R-3c", "property": "band gap", "method": {"name": "HSE06, without phonons or spin–orbit coupling, but for the values that name the coupling", "program": "dft"}, "notes": ["Coordinates of k are in the reciprocal axes of the conventional cell.", "The remaining notes are on the crystal's structure and ground state.", "A real form can lie above another if it is made at high pressure or temperature. DFT can also misrank two forms, as r²SCAN puts rutile above anatase, and hcp Co above bcc."], "caution": "The crystal's structure or ground state is in some doubt; see the notes after the results.", "values": {"band_gap_eV": 7.0, "gap_type": "indirect", "valence_top_at": "zone-boundary point k = (0, 0.5, 1)", "conduction_bottom_at": "Γ", "least_direct_gap_eV": 7.34, "least_direct_gap_at": "Γ", "band_gap_with_spin_orbit_eV": 6.93}, "structure": {"cell": {"a": 4.915, "c": 16.156}, "sites": [["Lu", "6b", 0, 0, 0], ["B", "6a", 0, 0, 0.25], ["O", "18e", 0.2804, 0, 0.25]], "relaxed_in": "r²SCAN", "starting_structure": "a measured one from the Crystallography Open Database"}, "ground_state": {"method": "r²SCAN", "program": "dft", "energy_above_hull_meV_per_atom": 13, "band_gap_eV": 5.75, "magnetic_order": "none"}, "notes_on_the_results": {"notes": ["The gap with spin–orbit coupling is HSE06's, less the 0.07 eV that the coupling takes from the gap in r²SCAN on this structure.", "The remaining notes are on the crystal's structure and ground state.", "The crystal lies 13 meV per atom above another structure of this formula, one built by analogy with a form of ErBO₃, in space group C2/c."], "on_the_method": {"known_error": "In our tests on 19 crystals other than halides to which it gave over 6 eV, HSE06 missed the measured gap, mostly an edge of absorption, by 0.65 eV on average, and was usually too narrow."}}, "run_times": {"this_property": ["HSE06 single point (10 atoms, 4×4×4 k-mesh): 6 s on 16 vCPUs (AMD EPYC).", "r²SCAN+SOC single point with band energies (10 atoms, 108 k-points, with a search for the band edges over many further k-points): 8 s on 16 vCPUs (AMD EPYC).", "Together these used 3.7 vCPU-minutes.", "Of these, the runs added for a study of the band edges with spin–orbit coupling (methods run: r²SCAN+SOC) used 2.1 vCPU-minutes.", "A calculation may also rest on runs that weren't added for it."]}}